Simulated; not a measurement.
{"formula": "CuUO4", "space_group": "P2_1/c", "property": "infrared spectrum", "method": {"name": "r²SCAN, from the harmonic vibrations at Γ and the Born charges, with those charges from Berry phases, and with the electronic permittivity in HSE06", "program": "dft", "known_error": "In our tests of r²SCAN on 200 measured infrared and Raman lines of 41 crystals, half of the frequencies were within 1.6% and nine in ten within 7%, soft ones worst, but no intensity was compared with a measurement; none of those tests was on a magnet."}, "notes": ["In our tests HSE06's electronic permittivity was 5% below the measured one in MnO, and 7 to 25% below PBEsol+U's in four oxides.", "By symmetry, the optical modes are 6Ag + 6Bg, seen in Raman spectra alone; and 11Au + 10Bu, seen in infrared spectra alone.", "Only a few kinds of bond are examined in naming a mode's motion, so it may also stretch others.", "The magnetic order has less symmetry than the atoms, and the modes are averaged over its domains, so any splitting that it causes is left out.", "The lines are at their harmonic, transverse frequencies. Stability away from Γ wasn't calculated. Intensities are areas, averaged over directions and for a mole of the formula as it's written. A relative one has the largest as 100, and is null where symmetry forbids the line. Brackets give the direction of the field that is absorbed. Only the main shares of the kinetic energy are given.", "The values leave out spin–orbit coupling.", "The remaining notes are on the crystal's structure and ground state.", "r²SCAN can choose the wrong magnetic order, or give one to a crystal that really has none."], "caution": "Some of these results are doubtful; see the notes after them.", "values": {"infrared_active_lines": 21, "strongest_line_cm-1": 420, "its_intensity_km_per_mol": 1377, "total_intensity_km_per_mol": 5820, "highest_polar_longitudinal_frequency_cm-1": 852, "lines": [{"frequency_cm-1": 80, "symmetry": "Au (∥ b)", "relative_intensity": 0, "raman_active": false, "kinetic_energy": "U 57%, Cu 33%"}, {"frequency_cm-1": 98, "symmetry": "Bu (⊥ b)", "relative_intensity": 0, "raman_active": false, "kinetic_energy": "Cu 44%, U 42%"}, {"frequency_cm-1": 102, "symmetry": "Ag", "relative_intensity": null, "raman_active": true, "kinetic_energy": "O 100%"}, {"frequency_cm-1": 122, "symmetry": "Au (∥ b)", "relative_intensity": 0, "raman_active": false, "kinetic_energy": "Cu 63%, U 27%"}, {"frequency_cm-1": 130, "symmetry": "Au (∥ b)", "relative_intensity": 0, "raman_active": false, "kinetic_energy": "U 59%, Cu 28%"}, {"frequency_cm-1": 134, "symmetry": "Bu (⊥ b)", "relative_intensity": 1, "raman_active": false, "kinetic_energy": "Cu 62%, U 36%"}, {"frequency_cm-1": 178, "symmetry": "Bu (⊥ b)", "relative_intensity": 12, "raman_active": false, "kinetic_energy": "O 64%, Cu 19%, U 18%"}, {"frequency_cm-1": 180, "symmetry": "Bg", "relative_intensity": null, "raman_active": true, "kinetic_energy": "O 100%"}, {"frequency_cm-1": 180, "symmetry": "Au (∥ b)", "relative_intensity": 6, "raman_active": false, "kinetic_energy": "Cu 35%, O 33%, U 31%"}, {"frequency_cm-1": 185, "symmetry": "Ag", "relative_intensity": null, "raman_active": true, "kinetic_energy": "O 100%"}, {"frequency_cm-1": 224, "symmetry": "Bu (⊥ b)", "relative_intensity": 4, "raman_active": false, "kinetic_energy": "O 53%, U 30%, Cu 17%"}, {"frequency_cm-1": 247, "symmetry": "Bg", "relative_intensity": null, "raman_active": true, "kinetic_energy": "O 100%"}, {"frequency_cm-1": 251, "symmetry": "Au (∥ b)", "relative_intensity": 0, "raman_active": false, "kinetic_energy": "Cu 46%, U 28%, O 26%"}, {"frequency_cm-1": 263, "symmetry": "Au (∥ b)", "relative_intensity": 6, "raman_active": false, "kinetic_energy": "O 86%"}, {"frequency_cm-1": 268, "symmetry": "Bu (⊥ b)", "relative_intensity": 2, "raman_active": false, "kinetic_energy": "Cu 62%, O 26%"}, {"frequency_cm-1": 275, "symmetry": "Au (∥ b)", "relative_intensity": 5, "raman_active": false, "kinetic_energy": "O 71%, Cu 25%"}, {"frequency_cm-1": 280, "symmetry": "Bu (⊥ b)", "relative_intensity": 20, "raman_active": false, "kinetic_energy": "O 79%, Cu 17%"}, {"frequency_cm-1": 296, "symmetry": "Ag", "relative_intensity": null, "raman_active": true, "kinetic_energy": "O 100%", "motion": "stretches U–O"}, {"frequency_cm-1": 327, "symmetry": "Ag", "relative_intensity": null, "raman_active": true, "kinetic_energy": "O 100%"}, {"frequency_cm-1": 336, "symmetry": "Bg", "relative_intensity": null, "raman_active": true, "kinetic_energy": "O 100%"}, {"frequency_cm-1": 343, "symmetry": "Bu (⊥ b)", "relative_intensity": 9, "raman_active": false, "kinetic_energy": "O 58%, Cu 32%"}, {"frequency_cm-1": 359, "symmetry": "Au (∥ b)", "relative_intensity": 25, "raman_active": false, "kinetic_energy": "O 62%, Cu 27%"}, {"frequency_cm-1": 419, "symmetry": "Au (∥ b)", "relative_intensity": 35, "raman_active": false, "kinetic_energy": "O 94%", "motion": "stretches U–O"}, {"frequency_cm-1": 420, "symmetry": "Bu (⊥ b)", "relative_intensity": 100, "raman_active": false, "kinetic_energy": "O 93%", "motion": "stretches U–O"}, {"frequency_cm-1": 435, "symmetry": "Ag", "relative_intensity": null, "raman_active": true, "kinetic_energy": "O 100%", "motion": "stretches Cu–O"}, {"frequency_cm-1": 439, "symmetry": "Bg", "relative_intensity": null, "raman_active": true, "kinetic_energy": "O 100%", "motion": "stretches U–O and Cu–O"}, {"frequency_cm-1": 490, "symmetry": "Au (∥ b)", "relative_intensity": 13, "raman_active": false, "kinetic_energy": "O 86%", "motion": "stretches Cu–O"}, {"frequency_cm-1": 493, "symmetry": "Bu (⊥ b)", "relative_intensity": 31, "raman_active": false, "kinetic_energy": "O 87%", "motion": "stretches Cu–O"}, {"frequency_cm-1": 535, "symmetry": "Bg", "relative_intensity": null, "raman_active": true, "kinetic_energy": "O 100%", "motion": "stretches U–O"}, {"frequency_cm-1": 716, "symmetry": "Au (∥ b)", "relative_intensity": 59, "raman_active": false, "kinetic_energy": "O 90%", "motion": "stretches U–O and Cu–O"}, {"frequency_cm-1": 720, "symmetry": "Bu (⊥ b)", "relative_intensity": 94, "raman_active": false, "kinetic_energy": "O 90%", "motion": "stretches U–O and Cu–O"}, {"frequency_cm-1": 722, "symmetry": "Ag", "relative_intensity": null, "raman_active": true, "kinetic_energy": "O 100%", "motion": "stretches U–O and Cu–O"}, {"frequency_cm-1": 744, "symmetry": "Bg", "relative_intensity": null, "raman_active": true, "kinetic_energy": "O 100%", "motion": "stretches U–O"}]}, "structure": {"cell": {"a": 5.454, "b": 4.976, "c": 6.232, "beta": 111.58}, "sites": [["Cu", "2a", 0, 0, 0], ["U", "2d", 0.5, 0, 0.5], ["O", "4e", 0.1871, 0.2067, 0.4242], ["O", "4e", 0.3302, 0.6813, 0.6603]], "relaxed_in": "r²SCAN", "starting_structure": "a calculated one from the Materials Project"}, "ground_state": {"method": "r²SCAN", "program": "dft", "energy_above_hull_meV_per_atom": 9, "magnetic_order": "antiferromagnetic"}, "notes_on_the_results": {"notes": ["The second strongest line, at 720 cm⁻¹, is 94% as strong as the strongest, so a small error could make them change places.", "The Born charges, as means over directions and each element's atoms, are 2.14 for Cu, 6.63 for U and −2.19 for O. A line's dipole needn't follow from the mean Born charges, since their principal values run from 1.10 to 2.94 for Cu and from −4.35 to −0.77 for O.", "The remaining notes are on the crystal's structure and ground state.", "Without a U, the gap in r²SCAN of a compound with moments on an open d shell can be several times too narrow."]}, "run_times": {"this_property": ["r²SCAN finite-difference Γ-point phonons with their ground state (24 atoms, 75 k-points, spin-polarised): 77 min on 16 vCPUs (AMD EPYC).", "r²SCAN single point with Berry-phase polarisation, 37 runs (24 atoms, 150 k-points, spin-polarised): 3.7 to 5.9 min each on 16 vCPUs (AMD EPYC), summing to 3.0 h.", "HSE06 single point (24 atoms, 32 k-points, spin-polarised): 9.6 min on 16 vCPUs (AMD EPYC).", "HSE06 DFPT permittivity and Born charges with their ground state (24 atoms, 32 k-points, spin-polarised): 32 min on 32 vCPUs (AMD EPYC).", "Together these used 88 vCPU-hours."]}}